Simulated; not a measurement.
{"formula": "MgCrV(PO4)2(OH)2", "space_group": "P-1", "property": "magnetic ordering temperature, exchange couplings and magnons", "method": {"name": "r²SCAN+U (U = 1 eV on Cr and 1 eV on V) fit to collinear orders' energies, with a classical Monte Carlo", "program": "The DFT code and UppASD 6.0.2", "known_error": "On oxides and fluorides with a U it was mostly too low, and came within a quarter of the measured ordering temperature for 7 of 9 in our first test but only 1 of 11 in a second, where it gave 0.1 to 2 times the measured one, and it was far too high for a ferromagnetic iodide."}, "notes": ["The couplings are from the energies of collinear orders, with the relaxed crystal held. 27 runs were made, in cells of up to 34 atoms. The k-meshes have 30 to 60 points.", "The magnons are from linear spin-wave theory without anisotropy.", "The Curie–Weiss temperature is much rougher than an ordering temperature, and can have the wrong sign where couplings compete.", "A coupling's neighbours are the number of such pairs that an atom of its first site has, on average.", "With a U the couplings and magnons may still be too strong. Classical spins order too low, which can hide that in the temperature.", "The remaining notes are on the crystal's structure and ground state.", "In our tests on oxides, the gap in r²SCAN with a U missed measured ones by 0.5 eV on average, and was about as often too wide as too narrow.", "r²SCAN+U can choose the wrong magnetic order, or give one to a crystal that really has none."], "caution": "Some of these results are doubtful; see the notes after them.", "structure": {"cell": {"a": 5.135, "b": 5.362, "c": 7.251, "alpha": 110.6, "beta": 107.93, "gamma": 92.81}, "sites": [["Mg", "1a", 0, 0, 0], ["Cr", "1c", 0, 0.5, 0], ["V", "1f", 0.5, 0, 0.5], ["H", "2i", 0.0164, 0.1406, 0.6918], ["P", "2i", 0.3864, 0.5989, 0.7469], ["O", "2i", 0.1239, 0.8578, 0.2422], ["O", "2i", 0.1977, 0.6897, 0.8803], ["O", "2i", 0.3067, 0.3194, 0.1022], ["O", "2i", 0.3129, 0.2904, 0.6359], ["O", "2i", 0.3437, 0.7502, 0.6013]], "relaxed_in": "r²SCAN+U (U = 1 eV on Cr and 1 eV on V)", "starting_structure": "a calculated one from the Materials Project"}, "values": {"neel_temperature_K": 10, "mean_field_temperature_K": 21, "curie_weiss_temperature_K": 12, "model_keeps_the_order": true, "magnon_bandwidth_meV": 8.5, "fastest_magnon_speed_km_per_s": 0.68, "slowest_magnon_speed_km_per_s": 0.17, "mean_spins_with_what_they_induce_μB": {"Cr": 3.0, "V": 2.0}, "chief_couplings": [{"pair": "Cr–V", "distance_Å": 3.7, "neighbours": 2, "spins": "parallel", "J_meV": 2.0}, {"pair": "Cr–V", "distance_Å": 5.15, "neighbours": 2, "spins": "opposed", "J_meV": 0.07}, {"pair": "Cr–V", "distance_Å": 5.36, "neighbours": 2, "spins": "parallel", "J_meV": 0.47}, {"pair": "Cr–V", "distance_Å": 6.23, "neighbours": 2, "spins": "opposed", "J_meV": 0.14}, {"pair": "Cr–Cr", "distance_Å": 5.14, "neighbours": 2, "spins": "opposed", "J_meV": -0.97}, {"pair": "Cr–Cr", "distance_Å": 5.36, "neighbours": 2, "spins": "parallel", "J_meV": -0.3}, {"pair": "Cr–Cr", "distance_Å": 7.24, "neighbours": 2, "spins": "opposed", "J_meV": 0.01}, {"pair": "V–V", "distance_Å": 5.14, "neighbours": 2, "spins": "opposed", "J_meV": -0.05}, {"pair": "V–V", "distance_Å": 5.36, "neighbours": 2, "spins": "parallel", "J_meV": 0.05}, {"pair": "V–V", "distance_Å": 7.35, "neighbours": 2, "spins": "opposed", "J_meV": 0.0}, {"pair": "V–V", "distance_Å": 7.4, "neighbours": 2, "spins": "parallel", "J_meV": -0.01}]}, "ground_state": {"method": "r²SCAN+U", "program": "dft", "energy_above_hull_meV_per_atom": 0, "magnetic_order": "antiferromagnetic"}, "notes_on_the_results": {"notes": ["They are fitted to E = −Σ J e·e over pairs of unit vectors, so a positive J favours parallel spins. There are 16 couplings, out to 7.4 Å, which take in those of longer bonds. Of the couplings, 5 are too small to tell from none, and taken as none. The fit has no separate term for one bond within that reach, at 7.32 Å, so its coupling is either missing or taken in by others. The fit misses the energies by 0.00 meV per spin, where those energies span 5.9 meV per spin.", "All of one atom's couplings add up to: Cr +5.86, V +4.68 meV. In such a sum each counts as positive where it favours this order. In the model, parallel spins lie 0.59 meV per spin above this order, with the structure held.", "In the model this order is stable against every small turn, so no spiral, canting or other order lies lower.", "With the same couplings, quantum spins that all had one S would have mean-field and Curie–Weiss temperatures (S + 1)/S times as large as these classical ones. But the model's moments differ in size, and if the real spins do too, no such factor holds."]}, "run_times": {"this_property": ["r²SCAN+U single point, 27 runs (spin-polarised): from 12 s (17 atoms, 60 k-points) to 43 s (34 atoms, 36 k-points) on 16 vCPUs (Intel Xeon), summing to 12 min.", "UppASD, classical Heisenberg Monte Carlo temperature scan with the model's ground state and spin waves (4 spins and 30 couplings per cell, supercells of some thousands of spins): 18 s on 16 vCPUs (Intel Xeon).", "Together these used 3.2 vCPU-hours."]}}